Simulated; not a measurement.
{"formula": "Y2VO4(PO4)", "space_group": "I-4m2", "property": "surface energy and band edges", "of": {"face": "(1 0 0)", "termination": "O, with O at 0.08 Å and Y2VO4P at 1.30 Å beneath it as cut"}, "method": {"name": "r²SCAN on a slab, with HSE06 for the band edges that are marked so", "program": "dft", "known_error": "In our tests on ten faces, ionisation energies were on average 0.4 eV off in HSE06 and 0.8 in r²SCAN, and up to 1.1 and 1.7 too low (MgO), and seven faces' affinities 0.3 and 0.4 eV off on average, and up to 0.9 and 1.2; the surface energy is untested."}, "notes": ["The band edges are the crystal's own, and leave out the face's states in the gap.", "The cut breaks 9.2 Y–O (2.26 to 2.37 Å) bonds per nm², for the two new faces together.", "The slab is bare and stoichiometric. A learned potential (PET-OMat) chose its cut and starting positions, from which r²SCAN relaxed it, with its middle held. A reconstruction may have been missed.", "The remaining notes are on the crystal's structure and ground state.", "In our tests on thirteen oxides of pentavalent V, the gap in r²SCAN was from 13% narrower than the measured one to 30% wider, and more often wider."], "structure": {"cell": {"a": 7.03, "c": 6.154}, "sites": [["Y", "2a", 0, 0, 0], ["Y", "2c", 0, 0.5, 0.25], ["V", "2b", 0, 0, 0.5], ["P", "2d", 0, 0.5, 0.75], ["O", "8i", 0.1846, 0, 0.6786], ["O", "8i", 0.3275, 0, 0.0938]], "relaxed_in": "r²SCAN", "starting_structure": "a calculated one, made by putting other elements into a structure from the Materials Project or the Crystallography Open Database and relaxing it with the learned potential PET-OMat", "slab": {"atoms": 60, "thickness_A": 17.6, "surface_cell": {"a": 6.15, "b": 7.03, "gamma": 90.0}}}, "values": {"surface_energy_J_per_m2": 0.67, "ionisation_energy_eV": 7.84, "electron_affinity_eV": 4.41, "ionisation_energy_hse06_eV": 8.65, "electron_affinity_hse06_eV": 3.97, "gap_at_face_eV": 3.04, "filled_surface_states_above_valence_top_eV": 0.4, "tensile_surface_stress_averaged_over_directions_N_per_m": 1.4, "outer_atoms_move_out_from_slab_middle_A": {"O": 0.0}}, "ground_state": {"method": "r²SCAN", "program": "dft", "energy_above_hull_meV_per_atom": 6, "magnetic_order": "none"}, "run_times": {"this_property": ["The learned potential PET-OMat, first guess at the structure, which DFT may not use (12 atoms): 9 s on 4 vCPUs (AMD EPYC).", "The learned potential PET-OMat, screening and relaxations of candidate slabs, 3 runs (at most 128 atoms): from 3.5 min (1 face) to 7.0 min (13 faces) on 16 vCPUs, summing to 15 min.", "r²SCAN relaxation in a fixed cell (36 atoms, 9 k-points, cell with vacuum, 6 steps): 77 s on 4 vCPUs (Intel Xeon 6975P-C).", "r²SCAN single point, 3 runs: from 10 s (12 atoms, 88 k-points) to 47 s (36 atoms, 12 k-points, cell with vacuum) on 4 vCPUs, summing to 72 s.", "r²SCAN relaxation in a fixed cell, 5 runs (cell with vacuum): from 18 s (36 atoms, 9 k-points, 5 steps) to 60 s (96 atoms, 6 k-points, 5 steps) on 16 vCPUs (AMD EPYC), summing to 2.8 min.", "r²SCAN single point, 8 runs (cell with vacuum): from 17 s (36 atoms, 16 k-points) to 54 s (96 atoms, 8 k-points) on 16 vCPUs (AMD EPYC), summing to 4.2 min.", "r²SCAN single point, 3 runs: from 10 s (12 atoms, 80 k-points) to 29 s (36 atoms, 9 k-points, cell with vacuum) on 4 vCPUs (AMD EPYC), summing to 62 s.", "r²SCAN single point with band energies, 3 runs (cell with vacuum): from 39 s (60 atoms, 12 k-points, bands at 16 k-points) to 95 s (96 atoms, 8 k-points, bands at 17 k-points) on 16 vCPUs (AMD EPYC), summing to 3.2 min.", "r²SCAN single point with band energies, 2 runs (12 atoms, bands at 1 k-point): 6 s (32 k-points) and 6 s (45 k-points) on 4 vCPUs (AMD EPYC).", "HSE06 single point (12 atoms, 32 k-points): 12 s on 16 vCPUs (AMD EPYC).", "HSE06 single point, 3 runs (cell with vacuum): from 15 s (36 atoms, 4 k-points) to 86 s (60 atoms, 4 k-points) on 16 vCPUs (AMD EPYC), summing to 2.4 min.", "Together these used 7.7 vCPU-hours.", "These runs were for 3 cuts of its faces together."]}}